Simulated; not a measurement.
{"formula": "La2GdV2N6", "space_group": "I4/mmm", "property": "band gap", "method": {"name": "HSE06, without phonons or spin–orbit coupling", "program": "dft", "known_error": "In our tests HSE06 left no gap in two magnets that are measured to have one of about 1 eV or more."}, "notes": ["The calculation keeps the crystal's symmetry, so it could miss a gap that needs orbitals or charges to order, or atoms to pair.", "The remaining notes are on the crystal's structure and ground state.", "r²SCAN can choose the wrong magnetic order in a metal."], "caution": "The crystal's structure or ground state is in some doubt; see the notes after the results.", "values": {"band_gap_eV": 0.0}, "structure": {"cell": {"a": 3.866, "c": 19.574}, "sites": [["La", "4e", 0, 0, 0.1765], ["Gd", "2a", 0, 0, 0], ["V", "4e", 0, 0, 0.4011], ["N", "4e", 0, 0, 0.3091], ["N", "8g", 0, 0.5, 0.0819]], "relaxed_in": "r²SCAN", "starting_structure": "a calculated one from the Open Quantum Materials Database"}, "ground_state": {"method": "r²SCAN", "program": "dft", "energy_above_hull_meV_per_atom": 0, "band_gap_eV": 0.0, "magnetic_order": "antiferromagnetic", "kind_of_order_is_decided_in_this_method": false}, "notes_on_the_results": {"notes": ["The remaining notes are on the crystal's structure and ground state.", "The magnetic order is undecided, since the lowest states are too close to rank with confidence."]}, "run_times": {"this_property": ["HSE06 single point with band energies (22 atoms, 80 k-points, bands at 10 k-points, spin-polarised): 5.2 min on 16 vCPUs (Intel Xeon).", "HSE06 single point with band energies (22 atoms, 80 k-points, bands at 10 k-points, spin-polarised): 4.6 min on 32 vCPUs (Intel Xeon).", "PBEsol+U single point, 6 runs (22 atoms, 10 k-points, spin-polarised): 20 to 35 s each on 4 vCPUs (Intel Xeon), summing to 2.7 min.", "PBEsol+U search for the lowest filling of the orbitals (22 atoms, 10 k-points, spin-polarised, light settings): 5.6 min on 4 vCPUs (Intel Xeon).", "Together these used 4.4 vCPU-hours."]}}